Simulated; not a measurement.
{"formula": "ZnSn(SO4)2", "space_group": "R-3", "property": "Bader charges", "method": {"name": "r²SCAN, with Bader's analysis of the density", "program": "our DFT code", "known_error": "In our tests on over 100 crystals, our DFT code's and VASP's mean charges of an element differed by 0.01 e in the median, and by about 0.3 e at most, in perchlorates, where our DFT code's match a calculation with all the electrons."}, "notes": ["A Bader charge is not an oxidation state: in a salt it's usually smaller, and in an alloy it also counts how the atoms share the space.", "Our own script averages the atoms' charges, and gives any maximum of the density on a bond between two like atoms of a non-metal or metalloid to those atoms.", "The values leave out spin–orbit coupling.", "The remaining notes are on the crystal's structure and ground state.", "The gap in r²SCAN is typically 20 to 30% too narrow, by our tests."], "values": {"mean_charges_e": {"Zn": 1.5, "Sn": 1.6, "S": 4.06, "O": -1.4}, "mean_basin_volumes_Å3": {"Zn": 8.6, "Sn": 19.4, "S": 3.4, "O": 13.3}}, "structure": {"cell": {"a": 4.791, "c": 21.329}, "sites": [["Zn", "3a", 0, 0, 0], ["Sn", "3b", 0, 0, 0.5], ["S", "6c", 0, 0, 0.2534], ["O", "6c", 0, 0, 0.1835], ["O", "18f", 0.0079, 0.298, 0.7255]], "relaxed_in": "r²SCAN", "starting_structure": "a calculated one from the Alexandria database"}, "ground_state": {"method": "r²SCAN", "program": "our DFT code", "energy_above_hull_meV_per_atom": 65, "magnetic_order": "none"}, "run_times": {"this_property": ["Our DFT code, r²SCAN single point with Bader charges (12 atoms, 256 k-points): 20 s on 4 vCPUs (AMD EPYC)."]}}